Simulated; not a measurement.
{"formula": "Na4FeH6", "space_group": "P4/mnc", "property": "effective masses", "method": {"name": "r²SCAN without spin–orbit coupling or phonons, as the bare bands' conductivity masses, averaged over each edge's carriers at 300 K", "program": "The DFT code and BoltzTraP2 26.3.1"}, "notes": ["A carrier's mass is the harmonic mean over directions.", "The distance to the next band is the least at one k-point, among the states within 0.1 eV of the edge.", "The remaining notes are on the crystal's structure and ground state.", "The gap in r²SCAN is typically 20 to 30% too narrow, by our tests.", "r²SCAN puts the magnetic metals Cr, Fe and Co too low in energy beside many of their compounds, so this crystal's energy above the hull may be too high."], "caution": "Some of these results are doubtful; see the notes after them.", "structure": {"cell": {"a": 6.403, "c": 6.613}, "sites": [["Na", "8g", 0.1943, 0.6943, 0.25], ["Fe", "2a", 0, 0, 0], ["H", "4e", 0, 0, 0.2471], ["H", "8h", 0.0556, 0.2516, 0]], "relaxed_in": "r²SCAN", "starting_structure": "a calculated one from the Alexandria database"}, "values": {"electron_mass_mₑ": 1.0, "electron_masses_by_direction_mₑ": {"in the ab plane": 0.88, "along c": 1.5}, "electron_density_of_states_mass_mₑ": 1.4, "effective_density_of_conduction_states_at_300_K_per_cm3": 4.1e+19, "conduction_bottom_at": "Γ", "distance_to_the_next_conduction_band_eV": 0.0, "hole_mass_mₑ": 20, "hole_masses_by_direction_mₑ": {"in the ab plane": 20, "along c": 21}, "hole_density_of_states_mass_mₑ": 29, "effective_density_of_valence_states_at_300_K_per_cm3": 4e+21, "valence_top_at": "M", "distance_to_the_next_valence_band_eV": 0.0}, "ground_state": {"method": "r²SCAN", "program": "dft", "energy_above_hull_meV_per_atom": 27, "magnetic_order": "none"}, "notes_on_the_results": {"notes": ["Two bands meet at the valence top, to within 5 meV.", "With spin–orbit coupling the valence top is at Γ, so the holes' masses may differ from these.", "The gap of these bands, 1.68 eV, is well under HSE06's with spin–orbit coupling, 3.31, but HSE06 can overstate the gaps of such compounds, so either may be the nearer.", "The remaining notes are on the crystal's structure and ground state.", "Another structure of this formula, one built by analogy with a form of Na₄RuH₆, in space group R-3c, lies 17 meV per atom below the crystal."], "on_the_method": {"known_error": "We have no test on bands as narrow as its holes', whose masses depend strongly on the functional, and whose real carriers often hop as small polarons."}}, "run_times": {"this_property": ["r²SCAN single point with band energies, 2 runs (22 atoms, 36 k-points): 14 s (bands at 30 k-points) and 15 s (bands at 32 k-points) on 4 vCPUs (Intel Xeon).", "r²SCAN single point with band energies, 4 runs (22 atoms, 36 k-points): from 4 s (bands at 227 k-points) to 31 s (bands at 320 k-points) on 16 vCPUs, summing to 64 s.", "BoltzTraP2, band interpolation and Boltzmann transport (22 atoms, 9 bands, 422 irreducible k-points): 12 s on 4 vCPUs (Intel Xeon).", "Together these used 20 vCPU-minutes."]}}